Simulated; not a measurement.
{"formula": "GaSiSe3", "space_group": "C2/m", "property": "refractive index and optical absorption", "method": {"name": "r²SCAN+rVV10 by independent particles, moved to HSE06's gap, without excitons, local fields, phonons or spin–orbit coupling", "program": "dft", "known_error": "In our tests on 54 crystals with direct gaps over 1.2 eV, it missed the refractive index measured below the gap by 3% on average, while Abbe numbers were about a quarter too high, and absorption near the edge was often only half the measured."}, "notes": ["Local fields would lower the index and the absorption most for light polarised perpendicular to its chains.", "The onsets share the error of HSE06's gap. In our tests on 150 semiconductors to which it gave 1 to 4 eV, HSE06 missed the measured gap by 0.3 eV on average, and was up to about 1 eV too narrow in ionic ones.", "Coordinates of k are in the reciprocal axes of the conventional cell.", "The remaining notes are on the crystal's structure and ground state.", "The gap in r²SCAN+rVV10 is typically 20 to 30% too narrow, by our tests."], "values": {"refractive_index_at_long_wavelengths": 2.67, "electronic_permittivity": 7.15, "refractive_index_at_589_nm": 2.9, "refractive_index_at_589_nm_by_polarisation": {"at 18° from a": 2.74, "at 27° from c": 2.97, "along b": 2.99}, "birefringence_at_long_wavelengths": 0.228, "birefringence_at_589_nm": 0.246, "abbe_number": null, "onset_of_direct_absorption_at_1_per_μm_eV": 2.66, "onset_above_band_gap_eV": 0.58, "onset_of_direct_absorption_at_10_per_μm_eV": 3.03, "direct_absorption_at_589_nm_per_μm": 0, "efficiency_of_an_ideal_solar_cell_0.5_μm_thick_by_direct_absorption_percent": 7.3}, "structure": {"cell": {"a": 14.112, "b": 3.594, "c": 9.752, "beta": 98.57}, "sites": [["Ga", "4i", 0.0775, 0, 0.4628], ["Si", "4i", 0.4118, 0, 0.2057], ["Se", "4i", 0.1332, 0, 0.9375], ["Se", "4i", 0.3232, 0, 0.3848], ["Se", "4i", 0.4253, 0, 0.7286]], "relaxed_in": "r²SCAN+rVV10", "starting_structure": "a calculated one from the Alexandria database"}, "ground_state": {"method": "r²SCAN+rVV10", "program": "dft", "energy_above_hull_meV_per_atom": 74, "magnetic_order": "none"}, "notes_on_the_results": {"notes": ["Every transition is moved up by 0.44 eV, which makes the least direct gap 2.38 eV, as in HSE06. The band gap in HSE06 is 2.08 eV, and without phonons nothing is absorbed between the two.", "The transition across r²SCAN+rVV10's least direct gap, at a point near k = (0.26, 0, −0.13), is forbidden or nearly so: its Kane energy 2|p|²/m is under 0.01 eV. The first transition at that point whose mean Kane energy is 1 eV or more lies 0.73 eV higher.", "Some polarisation reaches 1 per μm at 2.65 eV, and at 2.73 eV all of them do, a spread of 0.08 eV. The first polarisation lies at 32° from a and the last at 42° from c, 89° apart.", "Up to 9 eV, the mean ε₂, smoothed by 0.1 eV, has a peak of 13 at 5.8 eV.", "The mean index rises by 0.2457 from 656 to 486 nm, for an Abbe number of 7.7, which doesn't count, since the crystal absorbs at or near those wavelengths.", "Sunlight (AM1.5G) offers 12.9 mA/cm² above the band gap of 2.08 eV, of which a film 500 nm thick on a mirror, with no reflection at its front, absorbs 4.5 by direct transitions. With only the radiative loss of a perfect absorber with that gap, a film's efficiency would be 7.3%."]}, "run_times": {"this_property": ["HSE06 single point with band energies (10 atoms, 60 k-points, bands at 8 k-points): 24 s on 16 vCPUs (AMD EPYC).", "r²SCAN+rVV10 single point with independent-particle optics (10 atoms, 80 k-points, 111 bands, k·p interpolation between the k-points): 61 s on 4 vCPUs (AMD EPYC).", "r²SCAN+rVV10 single point with independent-particle optics (10 atoms, 80 k-points, 1 k-point for the optics, 18 empty bands): 29 s on 4 vCPUs (AMD EPYC).", "Together these used 12 vCPU-minutes."]}}